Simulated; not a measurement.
{"formula": "Fe3P", "space_group": "I-4", "property": "the elastic constants, and the bulk, shear and Young's moduli", "method": {"name": "small strains, starting from the crystal as relaxed in OFR2", "program": "VASP 6.6.1", "run_in": "OFR2", "as_run": ["VASP strained the relaxed crystal, in OFR2."], "in_general": "The cell is strained slightly along each independent direction, its atoms are relaxed, and the elastic constants are read from the stresses, in the ground state's own method and magnetic order. The moduli are Hill's means for a dense polycrystal at 0 K. They say how a perfect crystal gives at first, and nothing of when it yields or breaks. Our DFT code, VASP or ABINIT gives the forces and stresses, and our own scripts fit the constants to them. Outside our DFT code they also relax the atoms, and they correct VASP's stress for its cutoff."}, "notes": ["VASP strained the relaxed crystal, in OFR2."], "values": {"bulk_modulus_in_GPa": null, "shear_modulus_in_GPa": null, "Young's_modulus_in_GPa": null}, "structure": {"cell": {"a": 9.003, "c": 4.312}, "sites": [["Fe", "8g", 0.0259, 0.1371, 0.2445], ["Fe", "8g", 0.0808, 0.603, 0.0187], ["Fe", "8g", 0.1735, 0.7201, 0.4901], ["P", "8g", 0.0402, 0.2102, 0.747]], "relaxed_in": "OFR2", "starting_structure": "a calculated one from the Materials Project"}, "notes_on_the_results": {"notes": ["Stiffness: no result. A strained cell's calculation didn't finish."]}, "run_times": {"this_calculation": ["The learned potential PET-OMat, finite-difference Hessian to precondition DFT's relaxation, 4 runs (16 atoms): 9 to 10 s each on 4 vCPUs (Intel Xeon), summing to 38 s.", "VASP, OFR2 relaxation in a fixed cell for the elastic constants, unfinished (16 atoms, 10×10×10 k-mesh, spin-polarised): 5.0 h on 32 vCPUs (AMD EPYC).", "Together these used 160 vCPU-hours."]}}